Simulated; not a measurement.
{"subject": "Segregation of Ir in place of Al to the Σ3 (111)[1-10] symmetric tilt boundary of IrAl (CsCl type)", "series": ["Guests in place of Al at the Σ3 (111)[1-10] symmetric tilt boundary of IrAl (CsCl type), in which the guest changes", "Ir in place of Al at the grain boundaries of IrAl (CsCl type), in which the boundary changes"], "method": "Plane-wave PAW r²SCAN, at a cutoff of 570 eV, with no spin–orbit coupling, zero-point energy or entropy. The periodic cell has 128 sites and one guest for every 0.62 nm² of the boundary, 8.5 Å from its images. Its size is fixed, and its second boundary, whose atoms are held, is 14.5 Å away. The learned potential PET-MAD proposed forms at the boundary from 24 starts. r²SCAN relaxed 2 of those forms, mostly the likeliest to be lowest. The perfect crystal, in a cell of 128 sites, was searched likewise. A guest beside a vacancy wasn't tried, and a large one may lie lower there. Relaxations ran to 0.015 eV/Å, looser than the program's default, on 6 k-points with a Gaussian smearing of 0.25 eV. Each energy is a single point on 32 k-points, at a smearing of 0.15 eV, with a search for lower electronic states, extrapolated to no smearing. In those the program solves a few k-points and interpolates to the rest, which isn't its default, and the search's trials take a coarser mesh. The other cells' meshes are about as dense. The other methods are such single points on r²SCAN's lowest structures, scaled to their own volume of IrAl: PBEsol (330 eV, lengths × 0.9984) and RPBE (330 eV, lengths × 1.0128). Neighbours are an element's atoms up to 1.25 times as far as its nearest. A segregation energy is a form's energy less that of the guest's lowest form in the perfect crystal, so a negative one means that the boundary binds it. Whether the guest would dissolve or precipitate isn't tested.", "known_errors": "In our tests on 6 cases in conducting compounds, twice the area moved the lowest segregation energy by 0.03 eV on average (3% of the mean size, and at most 0.05 eV), and the change in the work of separation by 0.02 eV on average (2% of the mean size, and at most 0.03 eV). Harder searches on other potentials found a form over 0.05 eV lower, in the bulk or at the boundary, in 1 of 20 random cases, and on the faces in 1 of 20. The wider cells were of NiAl, RuAl and TiN, the searches were in those, ZrN and TaN, and neither had a silicide or an antisite. Perfect IrAl is barely stable against vacancies, and in r²SCAN slightly unstable. ", "lab_check": "Too few measurements could be compared to pass or fail our segregation energies in conducting compounds. Against the only one, a loosely measured free energy in NiAl, r²SCAN bound the guest too strongly, by 438% of the measured size.", "clean_boundary": {"method": "r²SCAN", "crystal": "CsCl type", "sigma": 3, "disorientation_deg": 60.0, "energy_J_m2": 1.556, "excess_volume_A": 0.63, "work_of_separation_J_m2": 3.53, "roomiest_hole_radius_A": 2.11, "roomiest_hole_radius_in_the_bulk_A": 1.67, "repeat_in_coincidence_cells": 1, "found_by": "A search of 949 trials on interatomic potentials, ranked by the learned PET-MAD, varied the grains' slide, the boundary's number of atoms and its repeat, at the crystal's composition. r²SCAN relaxed the lowest candidates, and this is the lowest of those that ended soundly, or the simplest that ties with it."}, "in_the_perfect_crystal": [{"form": "in place of Al", "r²SCAN": {"site_without_the_guest": {"neighbours": "8 Ir at a mean 2.59 Å and 6 Al at a mean 2.99 Å", "Voronoi_volume_A3": 13.4}, "guest_to_neighbours_A": {"Ir": [2.66, 2.66, 2.66, 2.66, 2.66, 2.66, 2.66, 2.66], "Al": [2.95, 2.95, 2.95, 2.95, 2.95, 2.95]}, "guest_Voronoi_volume_A3": 14.0, "largest_move_of_the_host_A": 0.07, "guest_Bader_charge_e": -0.45}}], "at_the_boundary": [{"form": "off its site, 0.3 Å from the plane, with one Al site (the tightest) left empty 1.7 Å away", "such_places_per_nm2": 12.88, "r²SCAN": {"site_without_the_guest": {"neighbours": "7 Ir at a mean 2.61 Å and 6 Al at a mean 3.09 Å", "Voronoi_volume_A3": 15.2}, "guest_off_that_site_A": 1.69, "guest_to_neighbours_A": {"Al": [2.42, 2.61, 2.61, 2.61], "Ir": [2.68, 2.68, 2.69, 2.86, 2.86, 2.86]}, "guest_Voronoi_volume_A3": 15.6, "largest_move_of_the_host_A": 0.19, "guest_Bader_charge_e": -1.56, "segregation_energy_eV": -1.79}}, {"form": "in place of Al, on the plane (the roomiest site)", "such_places_per_nm2": 6.44, "r²SCAN": {"site_without_the_guest": {"neighbours": "8 Ir at a mean 2.81 Å and 6 Al at a mean 3.13 Å", "Voronoi_volume_A3": 17.4}, "guest_to_neighbours_A": {"Ir": [2.75, 2.75, 2.75, 2.75, 2.75, 2.75, 2.91, 2.91], "Al": [3.13, 3.13, 3.13, 3.13, 3.13, 3.13]}, "guest_Voronoi_volume_A3": 17.1, "largest_move_of_the_host_A": 0.06, "guest_Bader_charge_e": -0.2, "segregation_energy_eV": -1.39}}], "lowest_form": {"segregation_energy_eV": {"r²SCAN": -1.79, "PBEsol": -1.41, "RPBE": -1.46}, "agreement": "The methods agree on the sign. In r²SCAN, PBEsol and RPBE the boundary binds the guest. They span 0.38 eV, or 21% of the largest."}, "cohesion": {"method": "The cell is parted at the weakest cut that was found for the clean boundary (others may be as weak) by 13 Å of vacuum, with a dipole correction, and relaxed. The change in the work of separation is the guest's energy on the faces less that in its lowest form at the boundary (Rice and Wang's measure), so a positive one strengthens it and a negative one embrittles it. This is ideal brittle parting, with no plasticity, and it matters only as far as the guest gathers there. r²SCAN relaxed 2 of the potential's forms on the faces.", "lab_check": "Too few measurements could be compared to pass or fail our changes to cohesion in conducting compounds. r²SCAN had the right sign for 0 of 2 guests that mechanical tests find to strengthen NiAl's boundaries, or for 2 of 2 with the guest left where the cut finds it. No other compound was checked.", "doubts": ["Some of these results are doubtful; see the notes after them."], "with_the_guest_in_its_lowest_form_on_or_just_under_either_face": {"form": "in place of Al, 0.9 Å beneath the outermost plane of a face that ends in Al, though open to the vacuum", "r²SCAN": {"site_without_the_guest": {"neighbours": "7 Ir at a mean 2.64 Å and 6 Al at a mean 2.97 Å", "Voronoi_volume_A3": 15.3}, "guest_off_that_site_A": 0.56, "guest_to_neighbours_A": {"Ir": [2.53, 2.53, 2.53, 2.96, 2.96, 2.96], "Al": [2.61, 2.61, 2.61]}, "largest_move_of_the_host_A": 0.1, "guest_Bader_charge_e": -0.99, "change_in_work_function_eV": -0.39, "segregation_energy_eV": -1.47}, "change_in_work_of_separation_eV_per_guest": {"r²SCAN": 0.32, "PBEsol": 0.2, "RPBE": 0.2}, "at_this_coverage": {"r²SCAN": {"J_m2": 0.08, "percent_of_the_clean_work": 2.3}}, "agreement": "The methods agree on the sign. In r²SCAN, PBEsol and RPBE it raises the work of separation of the boundary. They span 0.12 eV, or 38% of the largest."}, "with_the_guest_left_where_that_cut_finds_it": "the same form", "notes_on_the_results": {"doubts": ["So its faces are metastable, and the value of a guest that disturbs them is unsure by up to about 0.3 eV."]}}, "structure": {"about": "The lowest form at the boundary, relaxed in r²SCAN, in Å, from the guest outwards. The boundary is normal to z.", "cell": [[8.467, 0.0, 0.0], [4.234, 7.333, 0.0], [0.0, 0.0, 28.918]], "atoms": "Ir 0.00 0.00 0.00; Al 0.00 0.00 2.42; Al 2.25 1.30 0.21; Al -2.25 1.30 0.21; Al 0.00 -2.60 0.21; Ir 2.13 -1.24 -1.06; Ir -0.01 2.47 -1.06; Ir -2.14 -1.24 -1.05; Ir 0.00 2.41 1.54; Ir 2.09 -1.21 1.54; Ir -2.09 -1.21 1.54; Ir 2.10 1.21 -2.71; Ir 0.00 -2.43 -2.71; Ir -2.11 1.21 -2.71; Ir 2.12 1.22 3.26; Ir -2.12 1.22 3.26; Ir 0.00 -2.45 3.26; Al 2.09 -1.21 -3.53; Al 0.00 2.41 -3.53; Al -2.10 -1.21 -3.53; Ir 0.00 0.00 -4.41; Al -2.14 -3.66 -1.75; Al -4.24 -0.02 -1.75; Al 0.00 2.45 4.05; Al 2.12 -1.23 4.05; Al -2.13 -1.23 4.05; Al -4.23 -0.02 2.21; Al -2.14 -3.66 2.21; Al -4.24 -2.45 0.13; Ir 0.00 0.00 4.97; Ir 4.23 2.44 -1.05; Ir 4.23 2.44 1.61; Ir -4.24 -2.45 -2.73; Al 2.11 1.22 -5.22; Al -2.12 1.22 -5.22; Al 0.00 -2.44 -5.22; Ir -4.23 -2.44 3.18; Al 4.23 2.44 -3.52; Ir -2.13 -3.67 -4.41; Ir -4.24 -0.01 -4.41; Al 2.12 1.22 5.77; Al -2.12 1.22 5.77; Al 0.00 -2.45 5.77; Al 4.23 2.44 4.08; Ir -4.24 -0.01 4.93; Ir -2.13 -3.66 4.93; Ir 2.12 -1.23 -6.13; Ir 0.00 2.45 -6.13; Ir -2.13 -1.23 -6.13; Al 0.00 0.00 -6.94; Ir 0.00 2.44 6.65; Ir 2.12 -1.22 6.65; Ir -2.12 -1.22 6.65; Al -4.24 -2.45 -5.23; Al 0.00 0.00 7.52; Al -6.34 -3.66 -1.75; Al -4.24 -2.45 5.74; Al -6.33 -3.66 2.21; Ir 4.23 2.44 -6.12; Al 4.23 0.00 -6.97; Al 2.11 3.66 -6.97; Ir 2.11 1.22 -7.82; Ir -2.12 1.22 -7.82; Ir 0.00 -2.45 -7.82; Ir 4.23 2.44 6.65; Ir -6.35 -3.67 -4.41; Al 2.11 3.67 7.50; Al -2.12 3.67 7.50; Al -4.24 -0.01 7.50; Ir 2.11 1.22 8.36; Ir -2.12 1.22 8.36; Ir 0.00 -2.45 8.36; Ir -6.34 -3.66 4.93; Al 0.00 2.44 -8.70; Al 2.11 -1.22 -8.70; Al -2.12 -1.22 -8.70; Ir -4.24 -2.45 -7.83; Ir -0.01 0.00 -9.53; Al 0.00 2.44 9.24; Al 2.11 -1.23 9.24; Al -2.12 -1.23 9.24; Ir -4.24 -2.45 8.35; Al 4.23 2.44 -8.70; Ir 0.00 0.00 10.07; Al 6.34 3.66 -6.97; Ir 2.11 3.66 -9.54; Ir 4.23 0.00 -9.54; Al 4.23 2.44 9.24; Al 2.11 1.22 -10.41; Al -0.01 -2.45 -10.41; Al -2.12 1.22 -10.41; Ir 2.11 3.66 10.07; Ir 4.23 0.00 10.07; Al 2.11 1.22 10.95; Al -2.12 1.22 10.95; Al 0.00 -2.45 10.95; Ir 2.11 -1.23 -11.23; Ir -0.01 2.44 -11.23; Ir -2.12 -1.23 -11.23; Al -4.24 -2.45 -10.41; Al -4.24 -2.45 10.94; Ir -0.01 2.44 11.76; Ir 2.11 -1.23 11.76; Ir -2.12 -1.23 11.76; Ir 6.34 3.66 -9.54; Al -0.01 0.00 -12.23; Ir 4.23 2.44 -11.23; Ir 6.35 3.66 10.07; Ir 4.23 2.44 11.76; Al -0.01 0.00 12.77; Al 2.11 3.66 -12.23; Al 4.23 0.00 -12.23; Ir 2.11 1.22 -12.90; Ir -2.12 1.22 -12.90; Ir -0.01 -2.45 -12.90; Al 2.11 3.66 12.77; Al 4.23 0.00 12.77; Ir 2.11 1.22 13.44; Ir -2.12 1.22 13.44; Ir -0.01 -2.45 13.44; Ir -4.24 -2.45 -12.90; Al 6.34 3.66 -12.23; Ir -4.24 -2.45 13.44; Al -0.01 2.44 -14.19; Al 2.11 -1.23 -14.19; Al -2.12 -1.23 -14.19; Al 6.34 3.66 12.77; Al 4.23 2.44 -14.19"}, "run_times": ["relaxations with the learned potential PET-MAD, which propose the guest's sites, 3 runs (128 atoms): 46 to 61 s each on 16 vCPUs (AMD EPYC, Intel Xeon).", "r²SCAN relaxation, 6 runs (128 atoms): 139 to 743 s each on 8 vCPUs (AMD EPYC, Intel Xeon).", "r²SCAN single point, with a search for lower electronic states, in the DFT code, 4 runs (128 atoms): 34 to 55 s each on one H200.", "PBEsol stresses of the perfect crystal, for its lattice, in the DFT code (2 atoms): 8 s on 16 vCPUs (AMD EPYC).", "PBEsol single point, with a search for lower electronic states, in the DFT code, 5 runs (128 atoms): 16 to 25 s each on one H200.", "RPBE stresses of the perfect crystal, for its lattice, in the DFT code (2 atoms): 8 s on 16 vCPUs (AMD EPYC).", "RPBE single point, with a search for lower electronic states, in the DFT code, 5 runs (128 atoms): 18 to 29 s each on one H200.", "r²SCAN single point, with a search for lower electronic states, in the DFT code, 2 runs (128 atoms): 628 to 1,022 s each on 16 vCPUs (AMD EPYC).", "PBEsol single point, with a search for lower electronic states, in the DFT code (128 atoms): 19 s on one H100.", "RPBE single point, with a search for lower electronic states, in the DFT code (128 atoms): 17 s on one H100.", "r²SCAN relaxation (128 atoms): 13 s on one H100.", "r²SCAN relaxation, 3 runs (128 atoms): 15 to 22 s each on one H200.", "r²SCAN single point, with a search for lower electronic states, in the DFT code (128 atoms): 57 s on one H100."]}